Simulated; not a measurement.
{"formula": "Cu2CoF6", "space_group": "Cc", "property": "band gap and magnetic moments under pressure", "method": {"name": "r²SCAN+U (U = 2.3 eV on Co), from cells of slightly less and more volume with the shape and atoms relaxed, at 0 K", "program": "dft", "known_error": "In our tests of r²SCAN on nine mostly stiff crystals without moments, the gap's dE/d ln V was on average 1.0 eV from the measured one and its dE/dP 7 meV per GPa, though a soft crystal's error per GPa can be many times that, and those tests say nothing of a magnet's slopes."}, "notes": ["The remaining notes are on the crystal's structure and ground state.", "r²SCAN+U can choose the wrong magnetic order, or give one to a crystal that really has none.", "With a U, an order of the d orbitals can distort a crystal far more than it really does."], "caution": "The crystal's structure or ground state is in some doubt; see the notes after the results.", "structure": {"cell": {"a": 8.844, "b": 10.19, "c": 5.039, "beta": 110.95}, "sites": [["Cu", "4a", 0, 0.0965, 0], ["Cu", "4a", 0.2231, 0.403, 0.7698], ["Co", "4a", 0.361, 0.0962, 0.6315], ["F", "4a", 0.0007, 0.2759, 0.0346], ["F", "4a", 0.0005, 0.4415, 0.5499], ["F", "4a", 0.2226, 0.0568, 0.2189], ["F", "4a", 0.2238, 0.2234, 0.7384], ["F", "4a", 0.2652, 0.4113, 0.3125], ["F", "4a", 0.4581, 0.4112, 0.9563]], "relaxed_in": "r²SCAN+U (U = 2.3 eV on Co)", "starting_structure": "a calculated one from the Alexandria database"}, "values": {"gap_slope_with_pressure_meV_per_GPa": -29.0, "gap_slope_with_log_volume_eV": 1.45, "least_direct_gap_slope_with_log_volume_eV": 1.4, "log_moment_slope_with_log_volume": 0.05, "hydrostatic_bulk_modulus_GPa": 49.8}, "ground_state": {"method": "r²SCAN+U", "program": "dft", "energy_above_hull_meV_per_atom": 85, "band_gap_eV": 1.45, "magnetic_order": "antiferromagnetic"}, "notes_on_the_results": {"notes": ["With 2% less and more volume (steps of 0.02 in ln V), and the shape and atoms relaxed, in the same magnetic order, the pressure changes by +1.09 and −0.90 GPa, which is a bulk modulus of 49.8 GPa. Each 1% of volume changes a by 0.37%, b by 0.11% and c by 0.73%, and the angles too.", "The r²SCAN+U gap changes by −30 meV when squeezed and by +28 meV when stretched, so dE/d ln V is 1.45 eV and dE/dP is −29.0 meV per GPa.", "The least direct gap changes by −29 meV when squeezed and by +26 meV when stretched, so its dE/d ln V is 1.40 eV and its dE/dP is −28.0 meV per GPa.", "The integral of the spin density's size, which is 0.54 μB per atom, changes by −0.12% when squeezed and by +0.10% when stretched, so d ln m/d ln V is 0.05.", "The remaining notes are on the crystal's structure and ground state.", "The crystal's structure is within 0.1 Å of space group C2/c.", "The crystal's relaxation began in space group C2/c with 18 atoms in the primitive cell, and didn't keep that symmetry.", "The crystal has moments on Cu, which has no U, and in our tests on such compounds the gap in r²SCAN+U was typically a third of HSE06's."]}, "run_times": {"this_property": ["r²SCAN+U relaxation in a fixed cell, 7 runs (18 atoms, 200 k-points, spin-polarised): from 91 s (1 step) to 5.9 min (4 steps) on 16 vCPUs (Intel Xeon), summing to 27 min.", "r²SCAN+U single point with band energies, 3 runs (18 atoms, 200 k-points, bands at 95 k-points, spin-polarised): 81 s to 2.3 min each on 16 vCPUs (Intel Xeon), summing to 5.2 min.", "Together these used 8.5 vCPU-hours."]}}